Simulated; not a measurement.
{"formula": "RhPt2Au", "space_group": "P4mm", "property": "relaxed structure and formation energy", "method": {"name": "r²SCAN", "program": "dft", "known_error": "On alloys and other crystals with few anions or none in our tests, it missed measured formation enthalpies by 0.05 eV per atom and volumes by 1.5% on average. Its competing phases and elements may have used any of our builds. Put on one zero, their energies agreed within 0.13 meV per atom in nine of ten, but about one magnetic run in fifty ended in another state."}, "notes": ["A learned potential took the relaxation's first steps, and DFT finished it. No distortion of lower symmetry was looked for, except any that an order of spins or orbitals brings, so the crystal may be unstable against one.", "The values with spin–orbit coupling rest on a further run, with no atom moved and the spins started along c. All the others leave it out.", "The hull is built from a list of measured and predicted phases of these elements, in the same method. Most of those were relaxed by a learned potential and then loosely by DFT, which in a few left the potential's cell as it was.", "In our tests the cohesive energies of 22 transition metals missed by 0.4 eV per atom on average, and a compound carries its elements' errors in proportion.", "The states at the Fermi level are averaged over about 0.1 eV.", "A label such as Pt1 counts that element's sites, in the structure's order.", "The formation energy is relative to fcc Rh, fcc Pt and fcc Au.", "Our list of phases has no other structure of this formula, so none was compared.", "The magnetic orders were compared without spin–orbit coupling, which is strong on Rh, and can change which is lowest.", "r²SCAN can give a metal moments that are too large, or that the real one lacks, and can choose the wrong order."], "structure": {"cell": {"a": 2.789, "c": 7.99}, "sites": [["Rh", "1a", 0, 0, 0], ["Pt", "1a", 0, 0, 0.4816], ["Pt", "1b", 0.5, 0.5, 0.2326], ["Au", "1b", 0.5, 0.5, 0.7446]], "relaxed_in": "r²SCAN", "before_relaxation": {"source": "a calculated one from the Alexandria database", "space_group": "P4mm", "cell": {"a": 2.81, "c": 8.054}, "sites": [["Rh", "1a", 0, 0, 0], ["Pt", "1a", 0, 0, 0.4789], ["Pt", "1b", 0.5, 0.5, 0.2318], ["Au", "1b", 0.5, 0.5, 0.7431]]}}, "values": {"formation_energy_eV_per_atom": 0.049, "energy_above_hull_meV_per_atom": 71, "cohesive_energy_eV_per_atom": 5.01, "band_gap_eV": 0.0, "states_at_fermi_level_per_eV_per_atom": 0.85, "unenhanced_sommerfeld_coefficient_mJ_per_K2_per_mol_of_atoms": 1.99, "density_g_per_cm3": 18.43, "volume_Å3_per_atom": 15.54, "magnetic_order": "ferromagnetic", "kind_of_order_is_decided_in_this_method": true, "net_moment_μB_per_formula_unit": 1.85, "formation_energy_with_spin_orbit_eV_per_atom": 0.043, "band_gap_with_spin_orbit_eV": 0.0, "states_at_fermi_level_with_spin_orbit_per_eV_per_atom": 0.92, "dimensions_of_bonding": 3, "is_polar": true, "nearest_neighbours_Å": {"Rh–Pt": 2.71, "Au–Au": 2.79, "Pt–Pt": 2.79}, "neighbours": {"Rh": "4 Pt at 2.71 Å, 4 Rh at 2.79 Å and 4 Au at 2.84 Å [cuboctahedron]", "Pt1": "8 Pt (4 at 2.79 and 4 at 2.80 Å) and 4 Au at 2.88 Å [cuboctahedron]", "Pt2": "4 Rh at 2.71 Å and 8 Pt (4 at 2.79 and 4 at 2.80 Å) [cuboctahedron]", "Au": "4 Au at 2.79 Å, 4 Rh at 2.84 Å and 4 Pt at 2.88 Å [cuboctahedron]"}, "lowest_mixture_of_other_formulas": [{"formula": "RhPt2", "space_group": "Immm", "share_of_atoms": 0.75, "formation_energy_eV_per_atom": -0.028, "structure_is_from": "Alexandria"}, {"formula": "Au", "share_of_atoms": 0.25}], "energy_above_that_mixture_meV_per_atom": 71}, "run_times": {"relaxation_and_ground_state": ["The learned potential PET-MAD, first guess at the structure, which DFT may not use (4 atoms): 11 s on 4 vCPUs (AMD EPYC).", "r²SCAN single point, 12 runs: from 9 s (4 atoms, 486 k-points, light settings) to 79 s (8 atoms, 300 k-points, spin-polarised, light settings) on 4 vCPUs (Intel Xeon), summing to 5.1 min.", "r²SCAN single point, 3 runs (spin-polarised): from 25 s (8 atoms, 1,734 k-points) to 53 s (16 atoms, 150 k-points, light settings) on 16 vCPUs (Intel Xeon), summing to 2.1 min.", "r²SCAN relaxation (4 atoms, 588 k-points, spin-polarised, 6 steps): 39 s on 4 vCPUs (Intel Xeon).", "r²SCAN relaxation, 2 runs (4 atoms, spin-polarised, 5 steps): 15 s (3,380 k-points) and 26 s (3,468 k-points) on 16 vCPUs.", "r²SCAN single point (8 atoms, 294 k-points, spin-polarised, light settings): 5.2 min on 4 vCPUs (Intel Xeon).", "r²SCAN single point (16 atoms, 150 k-points, spin-polarised, light settings): 47 s on 16 vCPUs (Intel Xeon).", "r²SCAN single point with band energies (4 atoms, 3,468 k-points, bands at 313 k-points, spin-polarised): 25 s on 16 vCPUs (Intel Xeon).", "r²SCAN single point with density of states (4 atoms, 2,250 k-points, spin-polarised): 48 s on 4 vCPUs (Intel Xeon).", "r²SCAN+SOC single point with density of states (4 atoms, 2,250 k-points): 49 s on 16 vCPUs (Intel Xeon).", "Together these used 2.1 vCPU-hours."]}}